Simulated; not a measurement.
{"film": "hydrogenated amorphous silicon carbonitride (SiCN:H) with 21% H", "guest": "Ga", "charge": "0", "method": "Plane-wave PAW DFT in our DFT code, at Γ, in fixed periodic cells with one added atom of the guest. Many starts were proposed by a learned potential, and r²SCAN found every structure here, with a cutoff of 330 eV, coarse grids and a held total spin. Energies are single points at those structures, with a free spin and the program's search for lower electronic states, in r²SCAN, r²SCAN+rVV10 and PBEsol at 570 eV, and in HSE06 and DD-PBE0 at 510 eV. (The cutoffs are smooth, and the program's warnings quote their upper ends, 10% higher.) Another method may prefer another site, spin or path than r²SCAN's. DD-PBE0 is PBE0 with 1/ε∞ of exact exchange, here 0.23. A full shell with a wide gap was tested for a magnetic state only in r²SCAN. There is no spin–orbit coupling, and no thermal or zero-point term. A cell's highest filled and lowest empty Kohn–Sham levels are given where they lie at the guest, shifted for its images, which can put them outside the gap.", "cells": "The film is modelled by 5 periodic cells, with no surface, which were chosen from 12 for a low energy and a wide gap. Each was built from chosen groups, with no dangling bond, by Wooten, Winer and Weaire's bond switching on our own rough springs, at a chosen 2.35 g/cm³, so its chemistry is assumed, and a deposited film has more defects. The learned potential PET-MAD-S 1.6 then relaxed each, with or without a brief anneal, and kept whichever of 60 or more local disturbances lowered it, and r²SCAN+rVV10 relaxed it to zero stress. This record uses 2 of them. Once relaxed, the first has one twofold N.", "check_against_measurements": "This film and charge haven't been checked. In the method's main check, which it missed, singly charged ions' barriers in SiO₂ and As₂Se₃ were about a quarter too low. Six looser comparisons were from 56% too low to 31% too high, and four disputed or doubtful measurements were missed by factors of 2 to 9.", "known_errors": "Cells' barriers scatter by a median 21% of their mean. A missed chain leaves a barrier too high, and a missed site too low. Searched twice as hard from another seed, 11 barriers under 2.8 eV moved by a mean of 7% (37% at worst). Higher ones are usually too high: 11 moved by a mean of 12% (39% at worst), mostly downwards. The RPA, at r²SCAN's structures, differed from 113 full shells' barriers by a mean of 4%, and VASP's r²SCAN from 14 barriers by 1%. In cells four times as large, 9 barriers at charge +1 moved by a mean of 1.4%, and 3 other saddles weren't found again. Real films have rarer and deeper traps, and other defects, than a few small cells do.", "film_alone": {"atoms_in_a_cell": {"Si": 46, "N": 32, "C": 26, "H": 28}, "density_g_per_cm3": 2.51, "r²SCAN_permittivity_at_Γ_as_a_median_of_three_cells": {"static": 7.48, "optical": 4.29}, "gap_at_Γ_eV": {"r²SCAN": 3.16, "r²SCAN+rVV10": 3.14, "PBEsol": 2.68, "HSE06": 3.91, "DD-PBE0": 4.5}, "flaws_summed_over_these_cells": {"N with 2 bonds": 1, "C with 5 bonds": 1, "Si with 5 bonds": 1, "N with 4 bonds": 1}}, "definitions": "A cell's barrier is the highest top on the lowest chain of hops found that takes the guest from its lowest site to a site at least 10 Å away, and counts from the lowest site. The search, in r²SCAN, pulled the guest from the low sites in many directions, ran elastic bands between some of them, converged the saddles that mattered, and relaxed to both sides of each. The other methods were run only at the first site and r²SCAN's one or two highest tops, so they can miss their own highest. It's that atom's own barrier, with no field and no other defect. The charge is the whole cell's, and the barrier has no correction for its images. The film's strain energy is that of its atoms as they stand, with the guest taken away, over the untouched film. Its lasting change compares the last site with the first, each emptied and relaxed. Two of the film's atoms count as bonded up to 0.33 Å over their covalent radii's sum, unless both are Si, Ge, B or P and they share two or more N, O or C neighbours. A bond is listed as broken or made only if their distance also changes by over 0.5 Å, and a metal's contacts with metals, Si or Ge aren't listed.", "this_charge's_mean_energy_over_the_stablest_at_mid-gap_eV": {"r²SCAN": 0.0, "HSE06": 0.19}, "mean_barrier_eV": {"r²SCAN+rVV10": 2.94, "PBEsol": 2.45, "HSE06": 3.01}, "methods_spread_percent_of_r²SCAN's": 19, "methods_agree_on_the_cells'_order": true, "rates": {"about": "log₁₀ of the rate a second of such a move, from each method's mean barrier, with an assumed prefactor of 10¹³ a second, no field, and the film and the charge unchanged. An error of 0.2 eV is 1.5 powers of ten at 400 °C.", "100 °C": {"r²SCAN": -27.4, "r²SCAN+rVV10": -26.7, "PBEsol": -20.1, "HSE06": -27.7, "DD-PBE0": -27.4, "r²SCAN's_slowest_and_fastest_cells": [-31.4, -23.3]}, "400 °C": {"r²SCAN": -9.4, "r²SCAN+rVV10": -9.0, "PBEsol": -5.3, "HSE06": -9.5, "DD-PBE0": -9.4, "r²SCAN's_slowest_and_fastest_cells": [-11.6, -7.1]}}, "by_cell": {"cell 1": {"search": "10 paths that a learned potential proposed, 659 pulls (146 of them drawing together atoms of the film that had lost a bond) and 16 bands met 218 sites and 83 converged saddles, in 29,553 force calls, of which the last 4,066 gained little or nothing.", "barrier_eV": {"r²SCAN+rVV10": 2.64, "PBEsol": 2.12, "HSE06": 2.71}, "r²SCAN": {"lowest_site": {"film's_bonds_changed": {"broken": {"Si–N": 3, "Si–H": 1, "Si–C": 2, "N–H": 1}, "made": {"Si–H": 1, "Si–C": 1, "Si–N": 3, "N–H": 1}}, "neighbours_Å": "N 1.93, N 2.15, Si 2.37", "guest's_Bader_charge_e": 0.63, "cell's_moment_μB": 1.0, "guest's_Hirshfeld_moment_μB": 0.42, "highest_filled_level": {"over_the_film's_valence_edge_eV": 1.22, "share_on_the_guest": 0.32}, "lowest_empty_level": {"over_the_film's_valence_edge_eV": 2.45, "share_on_the_guest": 0.33}, "film's_strain_energy_eV": -1.52, "atoms_within_3.6_Å_of_the_guest_xyz": "N -1.62 0.84 -0.63; N -1.24 -0.32 1.73; Si 0.67 2.06 0.98; H 1.10 -1.52 -1.89; H 2.60 0.92 0.49; Si -2.68 0.64 0.67; H 0.49 -0.17 -2.81; N 2.31 1.55 1.22; H 2.23 -1.91 0.94; Si -0.90 -1.98 2.29; C 0.86 -1.18 -2.91; H -0.95 -2.93 1.16; Si -0.67 0.64 3.19; H -1.95 -1.40 -2.30; Si -2.11 1.80 -1.93; C -0.30 2.36 2.65"}, "highest_top": {"distance_from_the_lowest_site_Å": 10.1, "film's_bonds_changed_since_then": {"made": {"Si–N": 1}}, "neighbours_Å": "H 2.04, N 2.16, N 2.27", "guest's_Bader_charge_e": 0.36, "cell's_moment_μB": 1.0, "guest's_Hirshfeld_moment_μB": 0.3, "film's_strain_energy_eV": -2.89}, "hops": [{"top_eV": 2.16, "neighbours_at_the_top_Å": "H 2.09, N 2.40", "next_site_eV": 1.04, "neighbours_there_Å": "N 1.94, Si 2.48", "guest_moves_Å": 4.6, "film's_largest_move_Å": 0.8, "lesser_sites_passed": 2}, {"top_eV": 1.99, "neighbours_at_the_top_Å": "H 2.12, Si 2.62", "next_site_eV": 1.79, "neighbours_there_Å": "N 2.23, Si 2.82", "guest_moves_Å": 3.8, "film's_largest_move_Å": 2.0, "lesser_sites_passed": 3}, {"top_eV": 1.96, "neighbours_at_the_top_Å": "N 2.25, Si 2.79", "next_site_eV": 1.67, "neighbours_there_Å": "N 2.33, N 2.34", "guest_moves_Å": 1.5, "film's_largest_move_Å": 0.9, "lesser_sites_passed": 1}, {"neighbours_at_the_top_Å": "H 2.04, N 2.16, N 2.27", "next_site_eV": 2.4, "neighbours_there_Å": "H 1.98, N 2.09, N 2.31, Si 2.58", "guest_moves_Å": 4.9, "film's_largest_move_Å": 1.5, "lesser_sites_passed": 2}], "film's_bonds_changed_at_the_end": {"made": {"Si–N": 1}}, "lasting_change_in_the_film_eV": 0.0}}, "cell 2": {"search": "12 paths that a learned potential proposed, 488 pulls (69 of them drawing together atoms of the film that had lost a bond) and 7 bands met 150 sites and 43 converged saddles, in 19,466 force calls, of which the last 7,261 gained little or nothing.", "barrier_eV": {"r²SCAN": 3.29, "r²SCAN+rVV10": 3.25, "PBEsol": 2.78, "HSE06": 3.31, "DD-PBE0": 3.28}, "r²SCAN": {"lowest_site": {"film's_bonds_changed": {"broken": {"Si–N": 2, "Si–C": 1}}, "neighbours_Å": "N 2.04, N 2.23, Si 2.30, Si 2.43", "guest's_Bader_charge_e": 0.76, "cell's_moment_μB": 1.0, "guest's_Hirshfeld_moment_μB": 0.15, "highest_filled_level": {"over_the_film's_valence_edge_eV": 0.82, "share_on_the_guest": 0.16}, "lowest_empty_level": {"over_the_film's_valence_edge_eV": 1.82, "share_on_the_guest": 0.15}, "film's_strain_energy_eV": 2.52}, "highest_top": {"distance_from_the_lowest_site_Å": 6.9, "film's_bonds_changed_since_then": {"made": {"Si–N": 1}}, "neighbours_Å": "H 2.09, C 2.41, N 2.45, Si 2.54, Si 2.65, Si 2.68, Si 2.74", "guest's_Bader_charge_e": 0.64, "cell's_moment_μB": 1.0, "film's_strain_energy_eV": 1.72, "atoms_within_3.6_Å_of_the_guest_xyz": "H -0.87 0.55 1.82; H 0.84 1.50 1.45; C -0.16 -1.22 -2.07; N 1.93 -1.47 0.36; Si 0.86 -2.24 -0.85; C -1.53 1.39 1.56; Si -2.53 0.78 0.03; Si 2.66 0.18 0.32; H -0.87 2.22 1.25; Si -0.93 0.39 -2.55; N 0.07 1.75 -2.18; C 1.92 1.44 1.62; C -0.47 -2.89 0.20; H -1.07 -1.85 -2.05; N -2.39 0.74 -1.76; C -2.98 -0.95 0.32; C 2.77 0.69 -1.57; H 0.29 -1.44 -3.04; Si 1.72 2.19 -1.92; Si -2.15 -2.49 0.86; H 0.05 -3.26 1.08"}, "hops": [{"top_eV": 2.56, "neighbours_at_the_top_Å": "H 1.89, N 2.00, N 2.11, Si 2.46", "next_site_eV": 1.94, "neighbours_there_Å": "N 2.40", "guest_moves_Å": 5.0, "film's_largest_move_Å": 1.4, "lesser_sites_passed": 3}, {"top_eV": 3.29, "neighbours_at_the_top_Å": "H 2.09, C 2.41, N 2.45, Si 2.54, Si 2.65, Si 2.68, Si 2.74", "next_site_eV": 2.37, "neighbours_there_Å": "N 2.37, N 2.48", "guest_moves_Å": 4.4, "film's_largest_move_Å": 2.4, "lesser_sites_passed": 1}, {"top_eV": 2.86, "neighbours_at_the_top_Å": "H 2.01, N 2.30, N 2.48", "next_site_eV": 1.15, "neighbours_there_Å": "N 2.29, N 2.39", "guest_moves_Å": 5.2, "film's_largest_move_Å": 1.3, "lesser_sites_passed": 2}], "film's_bonds_changed_at_the_end": {"made": {"Si–N": 1}}, "lasting_change_in_the_film_eV": -0.54}}}, "doubts": ["Some of these results are doubtful; see the notes after them."], "notes_on_the_results": {"doubts": ["At the lowest site in cell 1, the guest binds to or undoes a flaw of the cell's own (C with 5 bonds, N with 2 bonds), which may hold some of the charge, and may be rarer in a real film.", "At the highest top in cell 2, in r²SCAN, r²SCAN+rVV10, PBEsol, HSE06 and DD-PBE0, much of the spin lies in the film, away from the guest.", "At the lowest site in cell 2, the guest binds to or undoes a flaw of the cell's own (N with 4 bonds, Si with 5 bonds), which may hold some of the charge, and may be rarer in a real film."]}, "run_times": ["further relaxations at one charge, in r²SCAN at the searches' cutoff, in our DFT code, 2 runs (133 atoms): 471 to 2,526 s each on 16 vCPUs (AMD EPYC, Intel Xeon).", "a stretch of the search for hops, in r²SCAN at the searches' cutoff, in our DFT code, 5 runs (133 atoms): 524 to 3,068 s each on one H100.", "searches for saddles and their ends with a learned potential, and not DFT, 4 runs (133 atoms): 352 to 745 s each on one shared H100.", "saddles from proposed paths, in r²SCAN at the searches' cutoff, in our DFT code, 2 runs (133 atoms): 384 to 446 s each on one H100.", "bands that could complete a lower chain, in r²SCAN at the searches' cutoff, in our DFT code, 2 runs (133 atoms): 69 to 149 s each on one H100.", "single points in r²SCAN, with the search for lower states, in our DFT code, 7 runs (132 to 133 atoms): 106 to 1,289 s each on 8 vCPUs (AMD EPYC 9755, Intel Xeon, Intel Xeon 6975P-C).", "single points in r²SCAN, then r²SCAN+rVV10, then PBEsol, with the search for lower states, in our DFT code, 4 runs (133 atoms): 249 to 683 s each on 8 vCPUs (AMD EPYC 9755, Intel Xeon, Intel Xeon 6975P-C).", "single points in HSE06, then DD-PBE0, with the search for lower states, in our DFT code, 4 runs (133 atoms): 22 to 28 s each on one H100.", "relaxations of the film with the guest taken out, in r²SCAN at the searches' cutoff, in our DFT code, 2 runs (132 atoms): 165 to 318 s each on 4 vCPUs (AMD EPYC, AMD EPYC 9755)."]}